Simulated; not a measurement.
{"formula": "CuN3", "space_group": "I4_1/amd", "property": "relaxed structure and ground state", "method": {"name": "r²SCAN", "program": "VASP 6.6.1", "in_general": "The crystal is relaxed with density functional theory in VASP, a plane-wave PAW code, using r²SCAN, a meta-GGA functional, with spin. DFT starts from a learned potential's guess (PET-MAD or PET-OMat) where that lies near the starting structure, and from the starting structure too where the guess goes far. A few collinear magnetic orders are tried wherever a moment survives, and the relaxation keeps the starting symmetry unless such an order lowers it. All this is at 0 K, for perfectly ordered crystals, without zero-point energy, spin–orbit coupling, a Hubbard U or long-range dispersion forces. VASP gives the energies, forces and stresses, and our own optimiser moves the atoms and the cell, with the stress corrected for the finite cutoff.", "caveats": ["r²SCAN makes azides too stable beside N₂. In our tests without dispersion, 11 metal azides all came out below their measured formation enthalpies (Gray and Waddington, 1956, Proc. R. Soc. Lond. A 235, 106), by 0.5 to 1.1 eV for each N₃ group. So an azide can seem stable though the real one would release energy by giving off N₂."]}, "notes": ["r²SCAN makes azides too stable beside N₂. In our tests without dispersion, 11 metal azides all came out below their measured formation enthalpies (Gray and Waddington, 1956, Proc. R. Soc. Lond. A 235, 106), by 0.5 to 1.1 eV for each N₃ group. So an azide can seem stable though the real one would release energy by giving off N₂."], "values": {"volume_Å3_per_atom": 12.61, "density_g_per_cm3": 3.47, "formation_energy_eV_per_atom": 0.595, "cohesive_energy_eV_per_atom": 3.96, "band_gap_eV": 1.39, "least_direct_gap_eV": 1.39, "magnetic_order": "none"}, "structure": {"origin_choice": 2, "cell": {"a": 8.356, "c": 5.779}, "sites": [["Cu", "8c", 0, 0, 0], ["N", "8d", 0, 0, 0.5], ["N", "16h", 0, 0.0562, 0.6863]], "relaxed_in": "r²SCAN", "starting_structure": "a measured one from the Crystallography Open Database", "before_relaxation": {"space_group": "I4_1/a", "origin_choice": 2, "cell": {"a": 8.653, "c": 5.594}, "sites": [["Cu", "8c", 0, 0, 0], ["N", "8d", 0, 0, 0.5], ["N", "16f", 0.077, 0.077, 0.375]]}}, "measured": ["The calculation began from the structure of COD 2310148 (Wilsdorf, Acta Crystallographica, 1948, doi:10.1107/S0365110X48000314)."], "notes_on_the_results": {"notes": ["Relaxed CuN₃: space group I4_1/amd, 16 atoms in the primitive cell, 12.61 Å³ per atom, 3.47 g/cm³", "The crystal began in space group I4_1/a with 16 atoms in the primitive cell, and ended within 0.03 Å of this higher symmetry.", "Neighbours: Cu has 6 N (2 at 1.87 and 4 at 2.67 Å, the nearest two 180° apart) [2 more N at 2.89 Å]. N1 has 2 N at 1.17 Å (180° apart). N2 has 1 N at 1.17 Å and 3 Cu (1 at 1.87 and 2 at 2.67 Å). The shortest Cu–Cu distance is 3.29 Å.", "The strongest bonds, judged by their lengths, form chains, and the shortest contact between those is Cu–N at 2.67 Å.", "DFT ends in this structure both from the starting structure and from a learned potential's guess.", "Formation energy: 0.595 eV per atom, from fcc Cu (space group Fm-3m) and N₂ molecules.", "Magnetism: no moments survive from a start with parallel spins.", "Band gap (r²SCAN): 1.39 eV, direct, at Γ."]}, "run_times": {"this_calculation": ["The learned potential PET-MAD, first guess at the structure, which DFT may not use (16 atoms): 13 s on 4 vCPUs (Intel Xeon).", "VASP, r²SCAN single point, 2 runs (16 atoms, 32 k-points, spin-polarised, light settings): 3.4 to 3.5 min each on 4 vCPUs (AMD EPYC).", "The learned potential PET-OMat, finite-difference Hessian to precondition DFT's relaxation, 4 runs (16 atoms): 9 to 12 s each on 4 vCPUs (AMD EPYC), summing to 40 s.", "VASP, r²SCAN relaxation, 2 runs (16 atoms): 13 min (3×3×3 k-mesh, 10 steps) and 19 min (32 k-points, 9 steps) on 4 vCPUs (AMD EPYC).", "VASP, r²SCAN relaxation (16 atoms, 96 k-points, 10 steps): 9.8 min on 16 vCPUs (Intel Xeon).", "VASP, r²SCAN relaxation, unconverged (16 atoms, 3×3×3 k-mesh, 26 steps): 33 min on 4 vCPUs (AMD EPYC).", "VASP, r²SCAN single point with band energies (16 atoms, 45 k-points, bands at 39 k-points): 4.8 min on 4 vCPUs (AMD EPYC).", "Together these used 7.8 vCPU-hours."]}}